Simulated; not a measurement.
{"formula": "Tb2Pd2Pb", "space_group": "P4/mbm", "property": "plasma frequency and Fermi velocity", "method": {"name": "r²SCAN", "program": "Our DFT code and BoltzTraP2 26.3.1", "known_error": "In our tests on 28 metals, its plasma frequencies missed the measured ones by 13% in the median and were mostly too high, most of all in the magnets Fe and FeSn, at 1.7 and 2.6 times the measured."}, "notes": ["BoltzTraP2 interpolated the bands from 616 irreducible k-points. The sums over the Fermi surface are at 300 K, without spin–orbit coupling. The plasma frequency is Drude's, unscreened. All electrons are taken to have one mean free path λ, which isn't calculated. Correlations that make electrons heavier are left out.", "The remaining notes are on the crystal's structure and ground state.", "Tb is calculated as trivalent, with its 4f electrons held in the core, so their moment and levels are left out. Its PAW file is pslibrary's, regenerated with an added f projector that was set by agreement with VASP.", "The ground state's values with spin–orbit coupling are our DFT code's without it, plus the changes that VASP finds in r²SCAN, since our DFT code can't add it with our PAW files that hold 4f electrons in the core."], "values": {"plasma_frequency_eV": 4.25, "rms_fermi_velocity_1e5_m_per_s": 5.59, "resistivity_times_mean_free_path_1e-16_ohm_m2": 16.5, "lowest_plasma_frequency_eV": 3.66, "highest_plasma_frequency_eV": 5.23, "resistivity_times_mean_free_path_along_best_axis_1e-16_ohm_m2": 12.6, "resistivity_times_mean_free_path_along_worst_axis_1e-16_ohm_m2": 19.4}, "structure": {"cell": {"a": 7.827, "c": 3.659}, "sites": [["Tb", "4g", 0.1731, 0.6731, 0], ["Pd", "4h", 0.3751, 0.8751, 0.5], ["Pb", "2b", 0, 0, 0.5]], "relaxed_in": "r²SCAN", "starting_structure": "a measured one from the Crystallography Open Database"}, "ground_state": {"method": "r²SCAN", "program": "our DFT code", "energy_above_hull_meV_per_atom": 0, "magnetic_order_without_4f_moments": "none"}, "notes_on_the_results": {"notes": ["The plasma frequency is 3.66 eV in the ab plane and 5.23 along c, with a root mean square of 4.25. On their own k-mesh, these sums have 0.50 states per eV and atom at the Fermi level.", "The resistivity times λ is 19.4 × 10⁻¹⁶ Ω m² in the ab plane and 12.6 along c, with a harmonic mean of 16.5."]}, "run_times": {"this_property": ["Our DFT code, r²SCAN single point with band energies (10 atoms, 192 k-points, bands at 48 k-points): 18 s on 4 vCPUs (AMD EPYC).", "Our DFT code, r²SCAN single point with band energies, 6 runs (10 atoms, 192 k-points): from 9 s (bands at 105 k-points) to 25 s (bands at 616 k-points) on 16 vCPUs (AMD EPYC), summing to 94 s.", "BoltzTraP2, band interpolation and Boltzmann transport, 4 runs (10 atoms, 9 bands): from 5 s (48 irreducible k-points) to 7 s (616 irreducible k-points) on 4 vCPUs (Intel Xeon), summing to 24 s.", "Together these used 28 vCPU-minutes."]}}